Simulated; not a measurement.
{"formula": "Sr3Al2As4", "space_group": "C2/c", "property": "orbital make-up of the electronic states", "method": {"name": "r²SCAN+rVV10, with Löwdin's projections of the states", "program": "our DFT code", "known_error": "In our tests on 61 crystals, our DFT code and VASP agreed within 0.05 eV on a centre and 1 point on a share nine times in ten, but another choice of orbitals often changes a share by 10 to 60% of itself, and typically moves a centre by 0.1 eV, or by 0.3 for an early metal's d and 0.7 for a metal's p."}, "notes": ["Our DFT code projects the states on free atoms' orbitals, made orthogonal by Löwdin's method, and our own script averages over energy, so counts and shares are approximate.", "A shell's centre is the mean energy of the middle 80% of its filled states, over all its element's atoms, and its marks are the means around their 10% and 90% points. Its count includes its share of the bonds, so a formally empty shell has one too.", "Energies are from the valence-band top, and states are counted down to −17 eV. A shell may have gaps between its marks, so its centre is a mean and needn't be a level. Weight in a distant band can pull a mark far out, and the centre too.", "The shares of the highest filled and the lowest empty state are means over any states that are degenerate with them. Those within 0.3 eV can differ, since a flatter band nearby can outweigh that state.", "The rest of the states lies in shells that aren't named, such as most elements' outer s, or in no orbital, as between the atoms. Most metals' empty p shells aren't projected on, so their neighbours' counts and shares take in part of that weight.", "The empty d shell of Sr is projected on for the shares, and not for the counts.", "The d shell of Sr is wide enough to take in part of the neighbours' states, so its weight in the filled states can be too high.", "The remaining notes are on the crystal's structure and ground state.", "The gap in r²SCAN+rVV10 is typically 20 to 30% too narrow, by our tests."], "values": {"filled_shells": {"Al 3p": {"electrons_per_atom": 1.9, "centre_eV": null, "lower_mark_eV": null, "upper_mark_eV": -1.6}, "As 4s": {"electrons_per_atom": 1.6, "centre_eV": -10.3, "lower_mark_eV": -11.2, "upper_mark_eV": -6.7}, "As 4p": {"electrons_per_atom": 4.4, "centre_eV": -2.01, "lower_mark_eV": -4.4, "upper_mark_eV": -0.8}}, "shares_within_0.3_eV_of_the_valence_band_top_percent": {"As 4p": 88, "Sr 4d": 5, "Al 3p": 2, "As 4s": 1, "the rest": 3}, "shares_within_0.3_eV_of_the_conduction_band_bottom_percent": {"Sr 4d": 64, "Al 3p": 11, "As 4p": 8, "As 4s": 3, "the rest": 14}, "shares_of_the_highest_filled_state_percent": {"As 4p": 94, "Sr 4d": 2, "Al 3p": 1, "the rest": 3}, "shares_of_the_lowest_empty_state_percent": {"Sr 4d": 72, "Al 3p": 12, "As 4p": 7, "As 4s": 3, "the rest": 7}}, "structure": {"cell": {"a": 13.5, "b": 10.442, "c": 6.806, "beta": 90.48}, "sites": [["Sr", "4e", 0, 0.0982, 0.25], ["Sr", "8f", 0.1221, 0.3704, 0.5381], ["Al", "8f", 0.205, 0.1234, 0.9189], ["As", "8f", 0.116, 0.3245, 0.0245], ["As", "8f", 0.159, 0.0822, 0.5741]], "relaxed_in": "r²SCAN+rVV10", "starting_structure": "a calculated one from the Materials Project"}, "ground_state": {"method": "r²SCAN+rVV10", "program": "our DFT code", "energy_above_hull_meV_per_atom": 0, "magnetic_order": "none"}, "notes_on_the_results": {"notes": ["Part of Al 3p lies far down, among the s bands, which pull its lower mark down to −10.4 eV, and can pull its centre too, which comes out at −4.87 eV, so neither is given as a value."]}, "run_times": {"this_property": ["Our DFT code, r²SCAN+rVV10 single point with density of states, 2 runs (18 atoms, 36 k-points, 392-point k-mesh for the density of states): 37 to 41 s each on 16 vCPUs (AMD EPYC).", "Of these, the runs added for the analysis of the shells (methods run: r²SCAN+rVV10) used 9.9 vCPU-minutes.", "Of these, the runs added for the analysis of the band edges (methods run: r²SCAN+rVV10) used 11 vCPU-minutes.", "A calculation may also rest on runs that weren't added for it."]}}